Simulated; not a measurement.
{"series": "Core levels of the products of the adsorption of the chlorosilanes on bare Rh(111)", "what_changes": "the number of Cl", "about": "These values are gathered from the members' own records, and the series may have further members that aren't given here. A pair of members is compared in the methods that have both. The methods disagree on it if two put it in opposite orders, each by more than any stated margin, and it's otherwise too close to tell if one is within that margin. Signs are counted likewise. A percentage is null where the mean size is within the margin. Agreement between methods doesn't show that they're right.", "quantities": [{"quantity": "Si 2p3/2 binding energy from the Fermi level, in eV", "methods_and_checks": ["Plane-wave PAW DFT in VASP 6.6.1, as the difference of total energies with and without a core hole, corrected on a surface for the hole's periodic images. Each functional takes the same structure, which r²SCAN+rVV10 in our DFT code relaxed, mostly from a learned potential's proposal. Each element's binding energies are tied to one measured line, so the functionals' agreement on their size shows little, and it's their changes between members that test them. The runs have a frozen core, and on our test molecules r²SCAN's 2p shifts of Al, Si, P and S were on average 6 to 7% larger than all-electron PySCF's, by up to 0.6 eV, and some metals' were off by as large a share or more. A small shift whose initial- and final-state parts nearly cancel can be off by a larger one. A member with unlike atoms of an element gives the sort that its note names. Unless the quantity names an element, that atom can be of another element from one member to the next, as the one that binds comes first. Outside metals each face has its own zero, its vacuum level, so a change of binding energy between faces includes that of their potentials, and spectra wouldn't show it as it stands. Members can differ in their site and coverage, and their own records have the known errors."], "members": [{"member": "SiH4", "note": "2p3/2 of Si in SiH, bonded to H, and to 3 Rh of the surface; its sort is unchecked against measurements", "r²SCAN": 99.09, "RPBE": 99.17, "PBEsol": 99.27}, {"member": "SiH3Cl", "note": "2p3/2 of Si in ClSi, bonded to Cl, and to 3 Rh of the surface; its sort is unchecked against measurements", "r²SCAN": 99.7, "RPBE": 99.73, "PBEsol": 99.83}, {"member": "SiH2Cl2", "note": "2p3/2 of Si in Cl2Si, bonded to 2 Cl, and to 3 Rh of the surface; its sort is unchecked against measurements", "r²SCAN": 100.42, "RPBE": 100.41, "PBEsol": 100.47}, {"member": "SiHCl3", "note": "2p3/2 of Si in Cl2Si, bonded to 2 Cl, and to 3 Rh of the surface; its sort is unchecked against measurements", "r²SCAN": 100.35, "RPBE": 100.35, "PBEsol": 100.42}, {"member": "SiCl4", "note": "2p3/2 of Si in Cl3Si, bonded to 3 Cl, and to Rh of the surface; its sort is unchecked against measurements", "r²SCAN": 101.45, "RPBE": 101.37, "PBEsol": 101.38}], "agreement": {"margin": 0.1, "all methods": {"on_each_member's_sign": {"agree": 5, "disagree": 0}, "on_each_pair's_order": {"agree": 9, "disagree": 0, "too_close_to_tell": 1}}, "RPBE against r²SCAN": {"on_each_member's_sign": {"agree": 5, "disagree": 0}, "on_each_pair's_order": {"agree": 9, "disagree": 0, "too_close_to_tell": 1}, "mean_difference": 0.004, "mean_absolute_difference_as_percent_of_the_mean_size": 0.0, "mean_absolute_difference_in_changes_between_members_as_percent_of_their_mean_size": 6.6}, "PBEsol against r²SCAN": {"on_each_member's_sign": {"agree": 5, "disagree": 0}, "on_each_pair's_order": {"agree": 9, "disagree": 0, "too_close_to_tell": 1}, "mean_difference": 0.072, "mean_absolute_difference_as_percent_of_the_mean_size": 0.1, "mean_absolute_difference_in_changes_between_members_as_percent_of_their_mean_size": 10.7}}}, {"quantity": "shift of the named atom's line from the free molecule's, in eV", "methods_and_checks": ["Plane-wave PAW DFT in VASP 6.6.1, as the difference of total energies with and without a core hole, corrected on a surface for the hole's periodic images. Each functional takes the same structure, which r²SCAN+rVV10 in our DFT code relaxed, mostly from a learned potential's proposal. Each element's binding energies are tied to one measured line, so the functionals' agreement on their size shows little, and it's their changes between members that test them. The runs have a frozen core, and on our test molecules r²SCAN's 2p shifts of Al, Si, P and S were on average 6 to 7% larger than all-electron PySCF's, by up to 0.6 eV, and some metals' were off by as large a share or more. A small shift whose initial- and final-state parts nearly cancel can be off by a larger one. A member with unlike atoms of an element gives the sort that its note names. Unless the quantity names an element, that atom can be of another element from one member to the next, as the one that binds comes first. Outside metals each face has its own zero, its vacuum level, so a change of binding energy between faces includes that of their potentials, and spectra wouldn't show it as it stands. Members can differ in their site and coverage, and their own records have the known errors."], "members": [{"member": "SiH4", "note": "2p3/2 of Si in SiH, bonded to H, and to 3 Rh of the surface; counted from free SiH4's Si bonded to 4 H; its sort is unchecked against measurements", "r²SCAN": -2.87, "RPBE": -2.96, "PBEsol": -2.54}, {"member": "SiH3Cl", "note": "2p3/2 of Si in ClSi, bonded to Cl, and to 3 Rh of the surface; counted from free SiH3Cl's Si bonded to 3 H and Cl; its sort is unchecked against measurements", "r²SCAN": -3.22, "RPBE": -3.27, "PBEsol": -2.87}, {"member": "SiH2Cl2", "note": "2p3/2 of Si in Cl2Si, bonded to 2 Cl, and to 3 Rh of the surface; counted from free SiH2Cl2's Si bonded to 2 H and 2 Cl; its sort is unchecked against measurements", "r²SCAN": -3.29, "RPBE": -3.31, "PBEsol": -2.98}, {"member": "SiHCl3", "note": "2p3/2 of Si in Cl2Si, bonded to 2 Cl, and to 3 Rh of the surface; counted from free SiHCl3's Si bonded to H and 3 Cl; its sort is unchecked against measurements", "r²SCAN": -4.05, "RPBE": -4.0, "PBEsol": -3.67}, {"member": "SiCl4", "note": "2p3/2 of Si in Cl3Si, bonded to 3 Cl, and to Rh of the surface; counted from free SiCl4's Si bonded to 4 Cl; its sort is unchecked against measurements", "r²SCAN": -3.62, "RPBE": -3.58, "PBEsol": -3.32}], "agreement": {"margin": 0.1, "all methods": {"on_each_member's_sign": {"agree": 5, "disagree": 0}, "on_each_pair's_order": {"agree": 9, "disagree": 0, "too_close_to_tell": 1}}, "RPBE against r²SCAN": {"on_each_member's_sign": {"agree": 5, "disagree": 0}, "on_each_pair's_order": {"agree": 9, "disagree": 0, "too_close_to_tell": 1}, "mean_difference": -0.014, "mean_absolute_difference_as_percent_of_the_mean_size": 1.5, "mean_absolute_difference_in_changes_between_members_as_percent_of_their_mean_size": 13.4}, "PBEsol against r²SCAN": {"on_each_member's_sign": {"agree": 5, "disagree": 0}, "on_each_pair's_order": {"agree": 9, "disagree": 0, "too_close_to_tell": 1}, "mean_difference": 0.334, "mean_absolute_difference_as_percent_of_the_mean_size": 9.8, "mean_absolute_difference_in_changes_between_members_as_percent_of_their_mean_size": 7.2}}}, {"quantity": "shift from the substrate's own line, of a surface atom that the species has changed, in eV", "methods_and_checks": ["Plane-wave PAW DFT in VASP 6.6.1, as the difference of total energies with and without a core hole, corrected on a surface for the hole's periodic images. Each functional takes the same structure, which r²SCAN+rVV10 in our DFT code relaxed, mostly from a learned potential's proposal. Each element's binding energies are tied to one measured line, so the functionals' agreement on their size shows little, and it's their changes between members that test them. The runs have a frozen core, and on our test molecules r²SCAN's 2p shifts of Al, Si, P and S were on average 6 to 7% larger than all-electron PySCF's, by up to 0.6 eV, and some metals' were off by as large a share or more. A small shift whose initial- and final-state parts nearly cancel can be off by a larger one. A member with unlike atoms of an element gives the sort that its note names. Unless the quantity names an element, that atom can be of another element from one member to the next, as the one that binds comes first. Outside metals each face has its own zero, its vacuum level, so a change of binding energy between faces includes that of their potentials, and spectra wouldn't show it as it stands. Members can differ in their site and coverage, and their own records have the known errors."], "members": [{"member": "SiH4", "note": "3d5/2 of surface Rh bonded to H and 9 Rh, and to Si of the species; its sort is unchecked against measurements", "r²SCAN": -0.15, "RPBE": -0.18, "PBEsol": -0.21}, {"member": "SiH3Cl", "note": "3d5/2 of surface Rh bonded to H and 9 Rh, and to Si of the species; its sort is unchecked against measurements", "r²SCAN": -0.16, "RPBE": -0.19, "PBEsol": -0.23}, {"member": "SiH2Cl2", "note": "3d5/2 of surface Rh bonded to H and 9 Rh, and to Si of the species; its sort is unchecked against measurements", "r²SCAN": -0.09, "RPBE": -0.12, "PBEsol": -0.17}, {"member": "SiHCl3", "note": "3d5/2 of surface Rh bonded to H and 9 Rh, and to Si of the species; its sort is unchecked against measurements", "r²SCAN": -0.09, "RPBE": -0.12, "PBEsol": -0.17}, {"member": "SiCl4", "note": "3d5/2 of surface Rh bonded to 9 Rh, and to Si of the species; its sort is unchecked against measurements", "r²SCAN": 0.01, "RPBE": -0.04, "PBEsol": -0.08}], "agreement": {"margin": 0.1, "all methods": {"on_each_member's_sign": {"agree": 2, "disagree": 0, "too_close_to_tell": 3}, "on_each_pair's_order": {"agree": 2, "disagree": 0, "too_close_to_tell": 8}}, "RPBE against r²SCAN": {"on_each_member's_sign": {"agree": 2, "disagree": 0, "too_close_to_tell": 3}, "on_each_pair's_order": {"agree": 2, "disagree": 0, "too_close_to_tell": 8}, "mean_difference": -0.034, "mean_absolute_difference_as_percent_of_the_mean_size": null, "mean_absolute_difference_in_changes_between_members_as_percent_of_their_mean_size": null}, "PBEsol against r²SCAN": {"on_each_member's_sign": {"agree": 2, "disagree": 0, "too_close_to_tell": 3}, "on_each_pair's_order": {"agree": 2, "disagree": 0, "too_close_to_tell": 8}, "mean_difference": -0.076, "mean_absolute_difference_as_percent_of_the_mean_size": null, "mean_absolute_difference_in_changes_between_members_as_percent_of_their_mean_size": null}}}, {"quantity": "Cl 2p3/2 binding energy from the Fermi level, in eV", "methods_and_checks": ["Plane-wave PAW DFT in VASP 6.6.1, as the difference of total energies with and without a core hole, corrected on a surface for the hole's periodic images. Each functional takes the same structure, which r²SCAN+rVV10 in our DFT code relaxed, mostly from a learned potential's proposal. Each element's binding energies are tied to one measured line, so the functionals' agreement on their size shows little, and it's their changes between members that test them. The runs have a frozen core, and on our test molecules r²SCAN's 2p shifts of Al, Si, P and S were on average 6 to 7% larger than all-electron PySCF's, by up to 0.6 eV, and some metals' were off by as large a share or more. A small shift whose initial- and final-state parts nearly cancel can be off by a larger one. A member with unlike atoms of an element gives the sort that its note names. Unless the quantity names an element, that atom can be of another element from one member to the next, as the one that binds comes first. Outside metals each face has its own zero, its vacuum level, so a change of binding energy between faces includes that of their potentials, and spectra wouldn't show it as it stands. Members can differ in their site and coverage, and their own records have the known errors."], "members": [{"member": "SiH3Cl", "note": "2p3/2 of Cl in ClSi, bonded to Si; its sort is unchecked against measurements", "r²SCAN": 199.15, "RPBE": 199.17, "PBEsol": 199.12}, {"member": "SiH2Cl2", "note": "2p3/2 of Cl in Cl2Si, bonded to Si, and to Rh of the surface; its sort is unchecked against measurements", "r²SCAN": 198.83, "RPBE": 198.84, "PBEsol": 198.82}, {"member": "SiHCl3", "note": "2p3/2 of Cl, bonded to 3 Rh of the surface; its sort is unchecked against measurements", "r²SCAN": 198.6, "RPBE": 198.68, "PBEsol": 198.73}, {"member": "SiCl4", "note": "2p3/2 of Cl, bonded to 3 Rh of the surface; its sort is unchecked against measurements", "r²SCAN": 198.63, "RPBE": 198.71, "PBEsol": 198.77}], "agreement": {"margin": 0.1, "all methods": {"on_each_member's_sign": {"agree": 4, "disagree": 0}, "on_each_pair's_order": {"agree": 3, "disagree": 0, "too_close_to_tell": 3}}, "RPBE against r²SCAN": {"on_each_member's_sign": {"agree": 4, "disagree": 0}, "on_each_pair's_order": {"agree": 5, "disagree": 0, "too_close_to_tell": 1}, "mean_difference": 0.0475, "mean_absolute_difference_as_percent_of_the_mean_size": 0.0, "mean_absolute_difference_in_changes_between_members_as_percent_of_their_mean_size": 14.6}, "PBEsol against r²SCAN": {"on_each_member's_sign": {"agree": 4, "disagree": 0}, "on_each_pair's_order": {"agree": 3, "disagree": 0, "too_close_to_tell": 3}, "mean_difference": 0.0575, "mean_absolute_difference_as_percent_of_the_mean_size": 0.0, "mean_absolute_difference_in_changes_between_members_as_percent_of_their_mean_size": 35.1}}}]}